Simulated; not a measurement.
{"formula": "BaGd2CuO5", "space_group": "Pnma", "property": "relaxed structure and ground state", "method": {"name": "LDA", "program": "dft", "in_general": "The crystal is relaxed with density functional theory in a plane-wave PAW code, using LDA, the local density approximation, with spin. DFT starts from a learned potential's guess (PET-MAD or PET-OMat) where that lies near the starting structure, and from the starting structure too where the guess goes far. A few collinear magnetic orders are tried wherever a moment survives, and the relaxation keeps the starting symmetry unless such an order lowers it. All this is at 0 K, for perfectly ordered crystals, without zero-point energy, spin–orbit coupling, a Hubbard U or long-range dispersion forces.", "caveats": ["Its PAW files were made for PBE, and in tests two programs' LDA formation energies typically differed by 0.01 eV per atom, and by 0.02 in oxides."]}, "structure": {"cell": {"a": 12.05, "b": 5.611, "c": 7.084}, "sites": [["Ba", "4c", 0.0948, 0.25, 0.0694], ["Gd", "4c", 0.2107, 0.25, 0.6141], ["Gd", "4c", 0.4251, 0.25, 0.8958], ["Cu", "4c", 0.3399, 0.25, 0.2852], ["O", "4c", 0.4004, 0.25, 0.5764], ["O", "8d", 0.0654, 0.5096, 0.6698], ["O", "8d", 0.227, 0.0065, 0.3521]], "relaxed_in": "LDA", "starting_structure": "a calculated one from the Materials Project", "before_relaxation": {"space_group": "Pnma", "cell": {"a": 12.377, "b": 5.767, "c": 7.337}, "sites": [["Ba", "4c", 0.0938, 0.25, 0.0722], ["Gd", "4c", 0.2124, 0.25, 0.6149], ["Gd", "4c", 0.4259, 0.25, 0.8962], ["Cu", "4c", 0.339, 0.25, 0.2835], ["O", "4c", 0.4001, 0.25, 0.5825], ["O", "8d", 0.0673, 0.5079, 0.6662], ["O", "8d", 0.2276, 0.0059, 0.3545]]}}, "values": {"volume_Å3_per_atom": 13.3, "density_g_per_cm3": 8.26, "formation_energy_eV_per_atom": -2.985, "band_gap_eV": 0.56, "least_direct_gap_eV": 0.69, "magnetic_order": "antiferromagnetic", "net_spin_moment_μB_per_formula_unit": 0.0, "largest_atomic_spin_moment_μB": 6.76}, "notes_on_the_results": {"notes": ["Relaxed BaGd₂CuO₅: space group Pnma, 36 atoms in the primitive cell, 13.30 Å³ per atom, 8.26 g/cm³", "Neighbours: Ba has 11 O at 2.56 to 3.20 Å. Gd1 has 7 O (1 at 2.30, 4 at 2.31 and 2 at 2.34 Å). Gd2 has 7 O (3 at 2.28, 2 at 2.35 and 2 at 2.37 Å) and 1 Cu at 2.94 Å. Cu has 5 O (2 at 1.95, 2 at 1.99 and 1 at 2.19 Å) and 2 Gd at 2.80 and 2.94 Å [CuO₅ square pyramid]. O1 has 1 Cu at 2.19 Å, 2 Gd at 2.28 and 2.30 Å and 3 Ba (1 at 2.56 and 2 at 2.81 Å). O2 and O3 have 1 Cu at 1.95 to 1.99 Å, 3 Gd at 2.28 to 2.37 Å and 2 Ba at 2.90 to 3.20 Å. The shortest Ba–Cu distance is 3.24 Å, Gd–Gd 3.26 Å, Ba–Gd 3.51 Å and Ba–Ba 3.75 Å.", "Formation energy: −2.985 eV per atom, from bcc Ba (space group Im-3m), hcp Gd (space group P6_3/mmc, antiferromagnetic in LDA, unlike the real metal), fcc Cu (space group Fm-3m) and O₂ molecules.", "Magnetism: antiferromagnetic, with no net moment. Spins are opposed in all of the Gd1–Gd2 pairs at 3.26 Å and in none at 3.44 Å. The spins form alternating (001) layers, 1.6 to 2.0 Å apart. The moments within atomic spheres, whose radii are about 0.4 of each atom's shortest bond and so grow with it, are Gd1 ±6.76, Gd2 ±6.74, Cu ±0.49, O2 ±0.09, O3 ±0.09 μB.", "This is the lowest state found from 62 collinear starts. On the structure relaxed from parallel spins, rougher runs with fewer k-points give the states these energies in meV per Gd, by the share of pairs that are opposed: this order (none of Cu–Cu at 5.01 Å, none at 5.62 Å, all at 5.66 Å, none at 7.08 Å and all of Gd1–Gd2 at 3.27 Å), −39; half of Cu–Cu at 5.01 Å, all at 5.62 Å, half at 5.66 Å, all at 7.08 Å and all of Gd1–Gd2 at 3.27 Å, −36; half of Cu–Cu at 5.01 Å, all at 5.62 Å, half at 5.66 Å, none at 7.08 Å and all of Gd1–Gd2 at 3.27 Å, −35; all of Cu–Cu at 5.01 Å, none at 5.62 Å, none at 5.66 Å, none at 7.08 Å and all of Gd1–Gd2 at 3.27 Å, −32; Cu opposed to Gd, −26; parallel, 0. With each relaxed and with the full k-points, this state lies 40 meV per Gd below parallel spins. The list leaves out further states, from −35 up. In the list, the states at −26 and 0 are metals.", "Band gap (LDA): 0.56 eV, indirect, from the zone-boundary point k = (0.5, 0, 0) to a point near k = (0.5, 0.37, 0.07). The least direct gap is 0.69 eV, at the zone-boundary point k = (0.5, 0, 0). Here k is in the reciprocal axes of the conventional cell."]}, "run_times": {"this_calculation": ["The learned potential PET-OMat, first guess at the structure, which DFT may not use (36 atoms): 17 s on 4 vCPUs (AMD EPYC).", "LDA single point (36 atoms, 24 k-points, spin-polarised): 46 s on 4 vCPUs (Intel Xeon).", "LDA single point, 69 runs (spin-polarised): from 16 s (36 atoms, 48 k-points, light settings) to 1.7 min (72 atoms, 36 k-points, light settings) on 16 vCPUs, summing to 51 min.", "LDA relaxation, 4 runs (36 atoms, spin-polarised): from 45 s (80 k-points, 5 steps) to 98 s (96 k-points, 5 steps) on 16 vCPUs, summing to 4.6 min.", "LDA single point with band energies, 3 runs (36 atoms, 96 k-points, spin-polarised): from 42 s (bands at 10 k-points) to 1.9 min (bands at 88 k-points) on 16 vCPUs (AMD EPYC), summing to 3.9 min.", "Together these used 16 vCPU-hours."]}}